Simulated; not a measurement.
{"film": "amorphous In–Zn oxide (In:Zn = 1:3)", "defect": "an oxygen vacancy", "series": "Oxygen vacancies in amorphous In–Zn oxide (In:Zn = 1:3), from site to site", "method": "Plane-wave PAW DFT in our DFT code, at the one k-point (¼, ¼, ¼) and at the film's own fixed lattice. r²SCAN found the structures, with the middle of a smooth cutoff at 330 eV in the searches and then at 540 eV. HSE06, DD-PBE0 and HISS are single points at those structures, at 510 eV. DD-PBE0 has 1/ε∞ = 0.252 of exact exchange, by the film's calculated ε∞, and HISS is a double range-separated hybrid. An even number of electrons was relaxed without spin, and then tested for a lower magnetic state in r²SCAN, but in the hybrids only at saddles with a narrow gap. \"HSE06, relaxed\" is no single point, but has each structure converged again in HSE06. At each charge DFT relaxed starting structures about the site, and for a full shell that stayed there a learned potential proposed more. The lowest form at the site was taken, which needn't be the lowest in the cell. Where hops were searched, it then settled, step by step, into any lower minimum that it reaches with its electrons kept, either over less than 0.2 eV or, if that minimum is no hop away, by a way no higher than its lowest hop. Values are for the settled form unless they say otherwise. A vacancy lies at that O site of the perfect film which is left over when all O are matched to those by the least movement, so it can move while trapped electrons stay on some of the same metals. An ionised one often settles at another site, and its main level then includes that move. Annealing, which wasn't done, would let an ionised one find lower sites and the glass close up further about it, and so raise its levels. A formation energy has the Fermi level at the conduction edge, counts O from ½O₂ and H from ½H₂ at rest, and has Kumagai and Oba's correction for a charge's images. A level (q/q′) is the Fermi level at which those charges tie. Levels are counted from the same method's conduction edge in the perfect cell, with its atoms at rest, so a negative one is in the gap and a positive one in the band. That edge is at Γ, from a 2×2×2 mesh. Electrons that spread over more than a quarter of the atoms are the band's, and give no value. Atoms' shares and charges, lengths and harmonic wavenumbers are r²SCAN's. A free energy adds the ideal gas and three modes for each atom that comes or goes, and no other change in the film's vibrations or edges. To see whether the glass itself had relaxed, each full shell's form was undone, with any missing O put back in the best of up to 25 holes. A form one hop away wasn't, and may include such a gain. It's the end of one of the lowest few hops, and others may end lower. In, Ga and Zn count as bonded to O within 2.65, 2.35 and 2.5 Å, and to H within 2.45, 2.2 and 2.25. A bond to O is broken or made if it passes that by 0.15 Å on both sides. Coordinates are in Å from the O, the vacant site, the H or the middle of two H.", "film's_making": "The film is modelled by 7 cubic, periodic and stoichiometric cells of 153 atoms, with no surface and no hydrogen of their own. A learned potential cooled each from a melt, at 30 K/ps from 1,900 to 700 K, at no pressure. Most compositions were cooled more slowly, but those like this one then tend to crystallise. 3 more of this film's cells were dropped for beginning to crystallise. r²SCAN relaxed the cells to zero pressure, though a cube keeps a shear stress of about 1 GPa, and aged them: it put a vacancy (neutral, and +2) or a proton at each O, or a hydride beside each metal atom, relaxed, undid that and relaxed again, and kept any form that was over 0.04 eV lower with no O–O or metal–metal bond. A wider search can still find lower ones. A sputtered or ALD film isn't made so, and its structure may differ.", "known_errors": "At 34 sites r²SCAN's search was repeated with twice the effort and another seed. Of their 60 forms, 49 kept their energy within 0.05 eV. Seven came out lower, by up to 0.4 eV (about 30% of r²SCAN's gap), and four higher, by up to 0.75. Forms in five compositions were relaxed again in cells eight times as large, in r²SCAN at the lower cutoff and with no new search. Some bare vacancies then gave their electrons to the band, and fell by 0.4 to 1.5 eV (30% of r²SCAN's gap or more), so the small cell can hold forms that a film wouldn't. They were all three neutral ones whose filled level lay within 0.3 eV of the conduction edge, three of 13 from there to 0.7, and seven of nine at +1 within 0.6, but none of 13 deeper forms. With electrons kept at the defect, 39 levels moved by 0.05 eV (root mean square; 4% of that gap), and 81 formation energies by 0.06, but 20 others, in which more than five atoms move over 0.5 Å, by 0.18 (15%). At the same structures, 16 r²SCAN levels differed in VASP by 0.04 eV, and 40 formation energies by 0.07 (root mean squares; 3 and 5% of the gap). From each method's conduction edge, 29 levels lay on average 0.57 eV higher in r²SCAN than in the RPA with G₀W₀'s edge, and 0.40 higher in HSE06 (19 and 14% of G₀W₀'s gap). DD-PBE0's and HISS's differed from the RPA's by 2 and 5% of it (root mean squares), though their gaps are 17% wider. Where the ionised vacancy barely stays at its site, how far it settles depends on the search. ", "lab_check": "We found no measured thermodynamic level or formation energy of this defect in an amorphous film, so those and their trends with composition are unchecked. In crystalline ZnO, each method makes the vacancy deep, with no stable +1 charge, as is observed. Its filled level's depth there was 32% (1.0 eV) less than its absorption peak's energy in HSE06, which misses our bar of 0.8 eV, and 9 to 11% less in DD-PBE0 and HISS. With no bar set, 53 neutral vacancies' filled levels in amorphous InGaZnO₄ were compared with the mean optical depths of states in two sorts of transistor, which were put down to vacancies only by comparison with DFT. On average HSE06's were 17 and 31% too shallow, DD-PBE0's 36 and 13% too deep, and HISS's within 15%. HSE06's gap of amorphous InGaZnO₄ is 21% under measured ones, and DD-PBE0's and HISS's are 8 to 9% over.", "cell": {"atoms": "In18 Zn54 O81", "side_Å": 12.35, "film's_density_g/cm³": 6.03}, "site": "cell 1, site 91 (InZn3), an O that was chosen at random, apart from its cell's others", "that_O_in_the_perfect_film": {"its_metals_(and_how_many_O_each_has)": "Zn at 1.96 Å (4 O), Zn at 2.02 Å (4 O), Zn at 2.03 Å (4 O), In at 2.13 Å (5 O)", "Bader_charge_e": -1.27, "electron's_potential_energy_over_the_mean_at_O_eV": -0.07, "atoms_within_3.5_Å_xyz": "O 0.00 0.00 0.00; Zn -0.11 0.33 -1.93; Zn 0.18 1.99 0.31; Zn -1.99 -0.16 0.36; In 1.74 -0.92 0.81; O -1.00 2.14 -1.37; O -1.91 -2.05 0.67; O 0.43 -1.50 2.45; O -0.37 1.94 2.17; Zn -1.08 -2.66 -1.01; O -1.04 -1.34 -2.53; Zn 0.17 0.24 3.23; O 3.27 0.29 -0.24; O 1.40 0.52 -3.02; O 1.75 2.95 -0.15"}, "cell's_gap_eV": {"r²SCAN": 0.95, "HSE06": 2.07, "DD-PBE0": 2.78, "HISS": 2.97, "HSE06, relaxed": 2.12}, "calculated_static_permittivity_in_the_correction": 13.3, "charges": [{"charge": "+2", "starting_structures": "28, of which 4 went to another place or bonding", "has_settled_at_another_O_site": {"its_metals_(and_how_many_O_each_has)": "Zn at 1.94 Å (4 O), Zn at 2.00 Å (4 O), Zn at 2.04 Å (4 O), Zn at 2.08 Å (4 O)", "Bader_charge_e": -1.3, "electron's_potential_energy_over_the_mean_at_O_eV": 0.29}, "from_the_chosen_site_Å": 2.94, "film's_change": {"furthest_move": "O by 2.78 Å", "move_over_0.5_Å": "1 O and 3 Zn", "bonds_broken": "3 Zn–O", "bonds_made": "1 In–O and 3 Zn–O"}, "atoms_within_3.5_Å_xyz": "Zn 0.57 -1.96 1.32; Zn -2.14 -0.51 1.15; Zn 0.82 0.03 -2.40; O 1.72 -0.58 1.82; Zn -0.80 2.52 0.11; O -1.98 1.41 1.23; O 0.30 -1.80 -2.11; Zn 2.07 1.27 1.40; O 1.20 2.53 0.19; O -1.24 -2.00 1.90; Zn -1.70 -2.07 -1.78; O -2.99 -1.30 -0.45; O -1.22 2.54 -1.75; O 2.26 1.08 -2.19", "formation_energy_eV": {"r²SCAN": 2.49, "HSE06": 2.72, "DD-PBE0": 3.35, "HISS": 3.74, "HSE06, relaxed": 2.77}, "of_which_the_images'_correction_in_r²SCAN_eV": 0.44, "a_lower_form_one_hop_away": {"hop": "the vacancy moves", "barrier_in_r²SCAN_eV": 0.8, "formation_energy_eV": {"r²SCAN": 1.91, "HSE06": 2.01, "DD-PBE0": 2.65, "HISS": 2.97, "HSE06, relaxed": 2.07}}, "formation_energy_at_the_chosen_site,_before_it_settles_eV": {"r²SCAN": 2.57, "HSE06": 2.78, "DD-PBE0": 3.42, "HISS": 3.89, "HSE06, relaxed": 2.82}}, {"charge": "+1", "starting_structures": "4, of which 4 gave electrons to the conduction band", "no_form": "r²SCAN found none here, and the hybrids weren't tried."}, {"charge": "0", "starting_structures": "39, of which 6 gave electrons to the conduction band", "trapped_electrons": {"of_the_highest_filled_level": "In with 4 O has 16% (and gains 0.61 e), Zn with 3 O has 13% (and gains 0.36 e), Zn with 3 O has 5% (and gains 0.14 e)", "closest_of_those_metals": "Zn–Zn at 2.61 Å, against 2.80 in the perfect film"}, "film's_change": {"furthest_move": "O by 1.17 Å", "move_over_0.5_Å": "1 O and 1 Zn", "bonds_broken": "1 Zn–O", "bonds_made": "2 Zn–O"}, "atoms_within_3.5_Å_xyz": "Zn 0.06 0.13 -1.68; In 1.61 -0.86 0.53; Zn 0.26 1.89 0.23; O -0.93 1.18 1.51; Zn -2.18 -0.01 0.51; O -0.93 2.02 -1.43; O -1.97 -1.91 0.63; O 0.32 -1.55 2.34; O -1.04 -1.33 -2.49; Zn -1.09 -2.64 -0.98; Zn 0.06 0.22 3.03; O 1.33 0.52 -3.03; O 3.36 0.35 -0.39; O 1.76 2.92 -0.06", "trapped_electrons'_Kohn–Sham_level_eV": {"r²SCAN": -0.15, "HSE06": -0.7, "DD-PBE0": -1.36, "HISS": -1.17, "HSE06, relaxed": -0.78}, "formation_energy_eV": {"r²SCAN": 3.21, "HSE06": 3.03, "DD-PBE0": 3.05, "HISS": 3.49, "HSE06, relaxed": 3.03}}], "level_(+2/0)_from_the_conduction_edge_eV": {"r²SCAN": 0.36, "HSE06": 0.16, "DD-PBE0": -0.15, "HISS": -0.13, "HSE06, relaxed": 0.13}, "that_level_with_the_lower_forms_one_hop_away_eV": {"r²SCAN": 0.65, "HSE06": 0.51, "DD-PBE0": 0.2, "HISS": 0.26, "HSE06, relaxed": 0.48}, "stable_charge_at_the_conduction_edge,_before_any_hop": {"r²SCAN": "+2", "HSE06": "+2", "DD-PBE0": "0", "HISS": "0", "HSE06, relaxed": "+2"}, "those_methods_agree_on_it": false, "levels_with_every_charge_at_the_chosen_site_eV": {"(+2/0)": {"r²SCAN": 0.32, "HSE06": 0.12, "DD-PBE0": -0.18, "HISS": -0.2, "HSE06, relaxed": 0.1}}, "notes": ["At charge 0, in r²SCAN, the highest filled level lies over the conduction edge or within 0.3 eV of it, so in a larger cell the band may take its electrons.", "At charge 0, r²SCAN's search found a way under 0.2 eV high on which it gives electrons to the conduction band.", "In DD-PBE0 and HISS, the other charge is the stable one after that hop."], "note_on_the_runs": "A run of rough relaxations has up to four, with the time of all and the steps of the longest.", "run_times": ["rough r²SCAN relaxations of a search, in our DFT code, 36 runs (152 to 153 atoms): 41 to 644 s each on 8 vCPUs (AMD EPYC, Intel Xeon).", "relaxations with a learned potential, and not DFT, 2 runs (152 atoms): 6 to 7 s each on one shared H100.", "r²SCAN relaxation and single point, in our DFT code, 3 runs (152 atoms): 176 to 235 s each on 8 vCPUs (AMD EPYC).", "single points in HSE06, DD-PBE0, HISS, with the search for lower states, in our DFT code, 4 runs (152 to 153 atoms): 34 to 46 s each on one H200.", "HSE06 relaxation and single point, in our DFT code, 4 runs (152 to 153 atoms): 18 to 27 s each on one H200.", "rough r²SCAN relaxations of a search, in our DFT code (152 atoms): 166 s on 4 vCPUs (AMD EPYC).", "the molecule O₂ in each method, in our DFT code (2 atoms): 72 s on one H200.", "r²SCAN force constants by finite differences, in our DFT code (153 atoms): 217 s on 8 vCPUs (AMD EPYC).", "r²SCAN relaxation and single point, in our DFT code (153 atoms): 15 s on one H200.", "single points in r²SCAN, HSE06, DD-PBE0, HISS, with the search for lower states, in our DFT code (153 atoms): 107 s on one H200.", "single points in HSE06, with the search for lower states, in our DFT code (153 atoms): 33 s on one H200."]}